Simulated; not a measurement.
{"formula": "Sr4SnRuO8", "space_group": "P4/mmm", "property": "magnetic moments under pressure", "method": {"name": "r²SCAN, from cells of slightly less and more volume with the shape and atoms relaxed, at 0 K", "program": "dft", "known_error": "In our tests of r²SCAN on three strongly magnetic metals, the net moment's fall with pressure was within 12% of the measured one in two of them, but three times too small in YFe₂, and in 29 crystals whose d ln m/d ln V was 1 or more, another meta-GGA found no magnetic order in half, and typically differed by a factor of two in the rest."}, "notes": ["The values leave out spin–orbit coupling.", "The remaining notes are on the crystal's structure and ground state.", "Without a U, r²SCAN can turn an insulating oxide or halide with moments into a metal.", "The magnetic orders were compared without spin–orbit coupling, which is strong on Ru, and can change which is lowest.", "r²SCAN can give a metal moments that are too large, or that the real one lacks, and can choose the wrong order."], "caution": "Some of these results are doubtful; see the notes after them.", "values": {"log_moment_slope_with_log_volume": null, "hydrostatic_bulk_modulus_GPa": 133}, "structure": {"cell": {"a": 3.975, "c": 12.648}, "sites": [["Sr", "2g", 0, 0, 0.3572], ["Sr", "2h", 0.5, 0.5, 0.1493], ["Sn", "1a", 0, 0, 0], ["Ru", "1d", 0.5, 0.5, 0.5], ["O", "2e", 0, 0.5, 0.5], ["O", "2f", 0, 0.5, 0], ["O", "2g", 0, 0, 0.1649], ["O", "2h", 0.5, 0.5, 0.3399]], "relaxed_in": "r²SCAN", "starting_structure": "a calculated one, made by putting other elements into a structure from the Materials Project or the Crystallography Open Database and relaxing it with the learned potential PET-OMat"}, "ground_state": {"method": "r²SCAN", "program": "dft", "energy_above_hull_meV_per_atom": 15, "magnetic_order": "ferromagnetic", "kind_of_order_is_decided_in_this_method": false}, "notes_on_the_results": {"notes": ["With 2% less and more volume (steps of 0.02 in ln V), and the shape and atoms relaxed, in the same magnetic order, the pressure changes by +2.81 and −2.50 GPa, which is a bulk modulus of 133 GPa. Each 1% of volume changes a by 0.35% and c by 0.30%.", "The integral of the spin density's size, which is 0.15 μB per atom, changes by −0.86% when squeezed and by +2.09% when stretched. Those make no single slope, as where the spin state changes. The squeezed side alone gives a d ln m/d ln V of 0.43 and the stretched side 1.05, and neither counts as a result.", "The remaining notes are on the crystal's structure and ground state.", "The magnetic order is undecided, since the lowest states are too close to rank with confidence."]}, "run_times": {"this_property": ["r²SCAN relaxation in a fixed cell, 7 runs (14 atoms, 486 k-points, spin-polarised, 4 steps): 30 to 45 s each on 16 vCPUs (Intel Xeon), summing to 4.3 min."]}}